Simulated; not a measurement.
{"formula": "Fe2Ni", "space_group": "Cmcm", "property": "optical response and colour of a metal", "method": {"name": "r²SCAN", "program": "dft", "known_error": "In our tests on 21 metals, its reflectance near 633 nm missed the measured one by 4 percentage points in the median, but by 19 to 28 in copper, TiN and AuAl₂, and in an earlier test by 38 in VN."}, "notes": ["The spectrum is that of independent particles, without local fields or spin–orbit coupling. The free electrons' damping isn't calculated, but taken as 0.1 eV. The transitions between bands are smeared by 0.1 eV, and their lifetimes, which would smooth peaks and dips, are left out.", "A reflectance is a flat surface's at normal incidence, and the colour is that of its mirror reflection in daylight. They and ε are means over polarisations. The film is free-standing and has that mean ε, and the sunlight is AM1.5G. The sphere is far smaller than the wavelength, and a value for a range is a mean over photon energy.", "These are the figures of the magnetic order that is given, and can change much with that order. The plasma energy and colour can be far off if the moments are false.", "The lowest plasmon is taken as the first energy at which ε₁ rises through zero with an ε₂ under 2, or under 5 if that zero is sharp. The strongest peak of energy loss can lie far higher. Over 8 eV ε₁ often grazes zero, so the plasmon can be many eV wide, and another zero could have counted. Its energy hasn't been tested against measurement.", "The remaining notes are on the crystal's structure and ground state.", "r²SCAN puts the magnetic metals Cr, Fe and Co too low in energy beside many of their compounds, so one that has been made can seem unstable, most of all where that element is among its competing phases.", "r²SCAN can give a metal moments that are too large, or that the real one lacks, and can choose the wrong order."], "values": {"unscreened_plasma_energy_of_free_electrons_eV": 6.57, "least_unscreened_plasma_energy_over_polarisations_eV": 6.34, "polarisation_of_plasmon_and_onset": "none, as they are those of the mean ε", "lowest_plasmon_eV": 14.87, "interband_onset_eV": null, "reflectance_percent": {"450 nm": 55, "550 nm": 57, "633 nm": 56, "650 nm": 56}, "permittivity_at_633_nm": {"ε1": -2.9, "ε2": 19}, "interband_ε2": {"0.5 eV": 53, "0.75 eV": 30, "1 eV": 19, "1.25 eV": 18, "1.5 eV": 19, "2 eV": 19, "3 eV": 15, "5 eV": 5.7}, "plasmonic_quality_−ε1/ε2_at_633_nm": 0.15, "colour_CIELAB": {"L*": 80, "a*": -1, "b*": 1, "C*": 1}, "sunlight_absorbed_by_an_opaque_piece_percent": 34, "daylight_through_a_10_nm_film_percent": 23, "width_of_hyperbolic_range_eV": 0.0, "absorption_of_a_small_sphere_in_water_um2_per_um3": {"400 to 700 nm": 15, "700 to 1350 nm": 5.5}, "mean_interband_ε2_from_800_to_2500_nm": 25}, "structure": {"cell": {"a": 2.683, "b": 12.537, "c": 4.132}, "sites": [["Fe", "4c", 0, 0.0774, 0.25], ["Fe", "4c", 0, 0.745, 0.25], ["Ni", "4c", 0, 0.4077, 0.25]], "relaxed_in": "r²SCAN", "starting_structure": "a calculated one from the Alexandria database"}, "ground_state": {"method": "r²SCAN", "program": "dft", "energy_above_hull_meV_per_atom": 61, "magnetic_order": "ferromagnetic"}, "notes_on_the_results": {"notes": ["The free electrons' plasma energy is 6.57 eV (6.6 along a, 6.3 along b and 6.7 along c). The mean ε₁ first rises through zero at 7.04 eV, but with an ε₂ of 3.0 that is too damped to count as a plasmon. With such a loss a zero counts only if its width is under a fifth of its energy, and this one's width is 1.44 eV. The lowest zero that is sharp, or has little loss, is the plasmon at 14.87 eV. By axis, the lowest plasmons are: none under 8 eV (a zero at 7.20 eV is too damped) along a, none under 8 eV (a zero at 6.97 eV is too damped) along b and 7.00 eV (a zero at 1.95 eV is too damped) along c.", "Up to 8 eV, the mean ε₂ of the transitions between bands has a local peak of 4.7 at 7.5 eV. It is already over 1 at 0.3 eV, the lowest energy that is looked at, so no onset is given. A clear window, in which it stays under 1 just above the plasmon, is looked for only where the plasmon lies under 5 eV.", "At 633 nm, by axis, ε is −4.5 + 20i along a, −4.3 + 20i along b and 0.11 + 17i along c. Depending on the polarisation, it reflects 58% along a, 58% along b and 51% along c, a contrast of 7 points.", "The absorption of a small sphere of it in water has no strong, clear peak between 0.5 and 5 eV, but rises to 90 μm² per μm³ by 5 eV. The sphere's plasmon needs ε₁ near −3.5 and a small ε₂.", "From 1.95 eV to 2.24 eV, ε₁ is negative for one polarisation and positive for another, and that is the widest of several such stretches. But to count as hyperbolic it has to be larger in size than ε₂ in both, and no such range is 0.05 eV wide. Within that stretch it comes nearest at 2.12 eV, where ε is −6.2 + 21i along a, −3.8 + 19i along b and 1.1 + 19i along c.", "The remaining notes are on the crystal's structure and ground state.", "Another structure of this formula, one from Alexandria in space group Cmcm too, with much the same sites, lies 24 meV per atom below the crystal."]}, "run_times": {"this_property": ["r²SCAN single point with independent-particle optics (6 atoms, 1,296 k-points, 114 bands, k·p interpolation between the k-points, spin-polarised): 8.0 min on 4 vCPUs (Intel Xeon)."]}}